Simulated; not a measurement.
{"formula": "Ag2MnSnTe4", "space_group": "I-42m", "property": "phonon spectrum", "method": {"name": "harmonic phonons by finite displacements in r²SCAN+rVV10", "program": "The DFT code for the forces and phonopy 4.13 for the interpolation, with our own scripts for the force constants and sums", "known_error": "In our tests of r²SCAN on magnetic insulators, mostly with a U, the highest optical frequency at Γ, without any longitudinal shift, was typically 1% from the measured one and at worst 35% (17 crystals), and the entropy, which lacks the spins' part, up to 22% too low (4)."}, "notes": ["The force constants are from frozen waves at 6 distinct wavevectors, on a superlattice that is at least 12 Å across.", "Its magnetic state has less symmetry than its space group, as has any distortion that comes with it, which can split modes, and where it makes two kinds of one named point, the softer is listed.", "The sums over the modes are given whether or not the crystal survives to each temperature, and leave out anharmonicity, thermal expansion and the spins' part.", "An instability between the calculated wavevectors could be missed, as could a weak one to a uniform strain.", "The Debye temperature is that of a Debye spectrum with the same mean frequency, and can lie far from the usual one, which rests on the sound waves.", "The dispersion's lines are in the reciprocal axes of the conventional cell, and run from Γ up to the wave that doubles the primitive cell. A point with * is interpolated, which is least sure for the lowest branches, and can make a real mode imaginary. The moments make some equivalent directions unlike. Each line is only one of those, and its indices don't say which. Without the LO–TO splitting, its longitudinal modes may be too low at ζ = 0, and any interpolated point is less sure.", "Wavevectors q are in the reciprocal axes of the conventional cell.", "The values leave out spin–orbit coupling.", "The remaining notes are on the crystal's structure and ground state.", "The ground state's band edges weren't searched for again with spin–orbit coupling, so its gap with that may be too wide. The ground state's two gaps alone don't show whether spin–orbit coupling has inverted the bands.", "Without a U, the gap in r²SCAN+rVV10 of a compound with moments on an open d shell can be several times too narrow.", "With spin–orbit coupling a gap in r²SCAN+rVV10 is usually too narrow, unless the bands are inverted, so it needn't be nearer the real one than the gap without.", "r²SCAN+rVV10 can choose the wrong magnetic order, or give one to a crystal that really has none."], "caution": "Some of these results are doubtful; see the notes after them.", "structure": {"cell": {"a": 6.328, "c": 12.926}, "sites": [["Ag", "4d", 0, 0.5, 0.25], ["Mn", "2a", 0, 0, 0], ["Sn", "2b", 0, 0, 0.5], ["Te", "8i", 0.2464, 0.2464, 0.1252]], "relaxed_in": "r²SCAN+rVV10", "starting_structure": "a calculated one from the Materials Project"}, "values": {"has_imaginary_modes": false, "highest_frequency_cm-1": 201, "optical_frequencies_at_gamma_cm-1": [28, 28, 33, 51, 51, 59, 111, 118, 118, 118, 120, 131, 133, 133, 152, 175, 175, 176, 178, 178, 195], "frequencies_at_zone_boundary_cm-1": {"q = (0, 0, 1)": [18, 23, 24, 37, 37, 39, 39, 46, 74, 74, 120, 120, 127, 130, 134, 134, 135, 147, 174, 175, 175, 181, 181, 201], "q = (1/2, 1/2, 0)": [19, 24, 28, 29, 29, 37, 45, 48, 91, 93, 101, 104, 129, 133, 134, 137, 141, 144, 176, 176, 178, 182, 182, 192], "q = (1/2, 0, 1/2)": [27, 27, 32, 33, 45, 46, 51, 59, 75, 88, 102, 107, 124, 130, 135, 136, 143, 143, 175, 175, 178, 183, 186, 186]}, "dispersion_cm-1": {"(ζ, 0, 0)": {"ζ = 0": [0, 0, 0, 28, 28, 33, 51, 51, 59, 111, 118, 118, 118, 120, 131, 133, 133, 152, 175, 175, 176, 178, 178, 195], "ζ = 1/4*": [18, 21, 32, 34, 36, 42, 46, 49, 60, 105, 109, 111, 122, 125, 132, 136, 136, 150, 174, 175, 177, 181, 181, 191], "ζ = 1/2*": [25, 30, 31, 34, 44, 47, 51, 59, 73, 93, 94, 113, 121, 130, 133, 138, 141, 144, 175, 176, 180, 184, 185, 186], "ζ = 3/4*": [22, 27, 28, 37, 42, 43, 44, 53, 77, 79, 105, 118, 124, 133, 134, 136, 137, 145, 175, 176, 177, 180, 184, 195], "ζ = 1": [18, 23, 24, 37, 37, 39, 39, 46, 74, 74, 120, 120, 127, 130, 134, 134, 135, 147, 174, 175, 175, 181, 181, 201]}, "(ζ, ζ, 0)": {"ζ = 0": [0, 0, 0, 28, 28, 33, 51, 51, 59, 111, 118, 118, 118, 120, 131, 133, 133, 152, 175, 175, 176, 178, 178, 195], "ζ = 1/8*": [13, 14, 28, 30, 33, 36, 48, 49, 59, 108, 111, 113, 123, 124, 132, 134, 136, 151, 175, 175, 177, 179, 180, 193], "ζ = 1/4*": [21, 29, 30, 35, 37, 42, 44, 51, 63, 100, 108, 109, 124, 128, 134, 134, 140, 148, 176, 176, 178, 180, 182, 189], "ζ = 3/8*": [22, 26, 32, 33, 37, 38, 42, 48, 80, 96, 105, 105, 127, 131, 134, 136, 143, 144, 176, 176, 179, 181, 181, 190], "ζ = 1/2": [19, 24, 28, 29, 29, 37, 45, 48, 91, 93, 101, 104, 129, 133, 134, 137, 141, 144, 176, 176, 178, 182, 182, 192]}, "(0, 0, ζ)": {"ζ = 0": [0, 0, 0, 28, 28, 33, 51, 51, 59, 111, 118, 118, 118, 120, 131, 133, 133, 152, 175, 175, 176, 178, 178, 195], "ζ = 1/4*": [10, 10, 21, 29, 29, 31, 49, 49, 57, 107, 118, 118, 120, 121, 132, 133, 133, 152, 175, 175, 176, 178, 178, 196], "ζ = 1/2*": [18, 18, 27, 31, 31, 40, 46, 46, 53, 99, 119, 119, 124, 124, 133, 134, 134, 150, 175, 175, 175, 179, 179, 198], "ζ = 3/4*": [21, 22, 22, 35, 35, 42, 42, 48, 58, 88, 119, 120, 126, 128, 134, 134, 134, 148, 175, 175, 175, 180, 180, 200], "ζ = 1": [18, 23, 24, 37, 37, 39, 39, 46, 74, 74, 120, 120, 127, 130, 134, 134, 135, 147, 174, 175, 175, 181, 181, 201]}}, "density_of_states": {"bin_width_cm-1": 20, "percent_of_modes": [1, 19, 14, 2, 6, 8, 19, 6, 14, 11, 0]}, "mean_frequency_cm-1": 107, "mean_frequency_by_element_cm-1": {"Ag": 81, "Mn": 149, "Sn": 126, "Te": 104}, "debye_temperature_of_the_mean_frequency_K": 205, "widest_gap_cm-1": 22, "branch_groups": [{"branches": 18, "range_cm-1": [0, 152], "kinetic_energy_percent": {"Te": 55, "Ag": 33}}, {"branches": 6, "range_cm-1": [174, 201], "kinetic_energy_percent": {"Mn": 36, "Te": 35, "Sn": 29}}], "zero_point_energy_meV_per_atom": 19.9, "vibrational_free_energy_meV_per_atom": {"50 K": 18, "100 K": 9, "200 K": -23, "298 K": -66, "600 K": -243, "1000 K": -537}, "vibrational_entropy_J_per_K_mol_atoms": {"50 K": 10.7, "100 K": 22.2, "200 K": 37.4, "298 K": 47.0, "600 K": 64.2, "1000 K": 76.9}, "isochoric_heat_capacity_J_per_K_mol_atoms": {"50 K": 12.8, "100 K": 19.9, "200 K": 23.5, "298 K": 24.2, "600 K": 24.8, "1000 K": 24.9}, "isochoric_specific_heat_at_298_K_J_per_g_K": 0.216, "mean_on_site_force_constant_N_per_m": {"Ag": 55, "Mn": 82, "Sn": 139, "Te": 104}, "rms_displacement_along_one_axis_at_298_K_Å": {"Ag": 0.194, "Mn": 0.149, "Sn": 0.127, "Te": 0.145}, "rms_displacement_along_one_axis_at_0_K_Å": {"Ag": 0.055, "Mn": 0.055, "Sn": 0.042, "Te": 0.044}, "rms_displacement_by_axis_at_298_K_Å": {"Ag": {"c": 0.197, "perpendicular to c": 0.193}, "Mn": {"c": 0.161, "perpendicular to c": 0.143}, "Sn": {"c": 0.127, "perpendicular to c": 0.128}, "Te": {"c": 0.137, "perpendicular to c": 0.148}}}, "ground_state": {"method": "r²SCAN+rVV10", "program": "dft", "energy_above_hull_meV_per_atom": 44, "magnetic_order": "antiferromagnetic"}, "notes_on_the_results": {"notes": ["No Born charges could be had, so the LO–TO splitting is left out near Γ, and the top of each band of modes may be too low. So may the highest frequency, and any gap between the bands may be too wide or not be real.", "The zone's boundary is listed only where a wave doubles the cell. The softest mode there has 62% of its kinetic energy on Ag and 38% on Te. Ag moves furthest.", "The forces are those of its calculated antiferromagnetic order at 0 K."]}, "run_times": {"this_property": ["r²SCAN+rVV10 single point, 114 runs (spin-polarised): from 30 s (16 atoms, 128 k-points) to 5.7 min (32 atoms, 64 k-points) on 16 vCPUs, summing to 3.1 h.", "PBEsol+U single point, 4 runs (16 atoms, spin-polarised): from 13 s (12 k-points, light settings) to 24 s (25 k-points) on 4 vCPUs (AMD EPYC), summing to 76 s.", "PBEsol+U single point (16 atoms, 192 k-points, spin-polarised): 48 s on 16 vCPUs (AMD EPYC).", "PBEsol+U search for the lowest filling of the orbitals, 2 runs (16 atoms, 9 k-points, spin-polarised, light settings): 15 to 39 s each on 4 vCPUs (AMD EPYC).", "PBEsol+U relaxation (16 atoms, 100 k-points, spin-polarised, 5 steps): 51 s on 16 vCPUs (AMD EPYC).", "PBEsol+U single point with band energies, 2 runs (16 atoms, 192 k-points, spin-polarised): 51 s (bands at 5 k-points) and 2.0 min (bands at 142 k-points) on 16 vCPUs (AMD EPYC).", "phonopy, phonon spectrum and thermal properties from given force constants (8 atoms): 2 s on 4 vCPUs (Intel Xeon).", "phonopy, phonon density of states from given force constants (8 atoms): 2 s on 4 vCPUs (Intel Xeon).", "phonopy, phonon dispersion from given force constants (8 atoms): 2 s on 4 vCPUs (Intel Xeon).", "Together these used 50 vCPU-hours."]}}